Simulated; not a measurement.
{"formula": "SrGe2", "space_group": "P-3m1", "property": "formation and cohesive energy", "units": {"formation energy": "eV per atom", "cohesive energy": "eV per atom"}, "notes": ["The measured volume is a single paper's, mostly at room temperature, and other papers' can differ from it by 1 or 2%.", "These energies are for 0 K, without zero-point motion, and without spin–orbit coupling unless their method names it.", "The starting structure is a measured one from the Crystallography Open Database, with 3 atoms in the primitive cell.", "A method without structure_from relaxed the crystal itself. Its time sums all of its runs on this crystal, with any search of magnetic orders. A method with structure_from starts from that ground state, whose runs its time leaves out, and so does one with relaxed_again_from, which then relaxes the crystal by its own method. Runs on elements and free atoms, which many crystals share, are mostly left out too. Machines differ, so like runs' times can differ severalfold. K-points are counted before symmetry."], "calculated": {"the local density approximation": [{"method": "LDA", "program": "our DFT code", "notes": ["Its PAW files were made for PBE, and in tests two programs' LDA formation energies typically differed by 0.01 eV per atom, and by 0.02 in oxides."], "values": {"formation energy": -0.576}, "volume_above_measured_percent": -5.2, "vCPU_hours": 0.091, "longest_run": "Our DFT code, LDA relaxation (3 atoms, 3,584 k-points, 5 steps): 8 s on 16 vCPUs (AMD EPYC)"}], "GGAs": [{"method": "AM05", "program": "VASP 6.6.1", "values": {"formation energy": -0.498}, "volume_above_measured_percent": -1.2}, {"method": "BLYP", "program": "our DFT code", "values": {"formation energy": -0.505}, "volume_above_measured_percent": 9.9, "vCPU_hours": 0.094, "longest_run": "Our DFT code, BLYP single point with band energies (3 atoms, 486 k-points, bands at 888 k-points): 17 s on 4 vCPUs (AMD EPYC)"}, {"method": "PBE", "program": "VASP 6.6.1", "values": {"formation energy": -0.499}, "volume_above_measured_percent": 3.6}, {"method": "PBE", "program": "our DFT code", "values": {"formation energy": -0.5}, "volume_above_measured_percent": 3.5, "vCPU_hours": 0.082, "longest_run": "Our DFT code, PBE single point with band energies (3 atoms, 800 k-points, bands at 886 k-points): 13 s on 4 vCPUs (Intel Xeon)"}, {"method": "PBEsol", "program": "our DFT code", "values": {"formation energy": -0.542}, "volume_above_measured_percent": -1.7, "vCPU_hours": 0.083, "longest_run": "Our DFT code, PBEsol single point with band energies (3 atoms, 800 k-points, bands at 1,210 k-points): 16 s on 4 vCPUs (Intel Xeon)"}, {"method": "PBEsol", "program": "VASP 6.6.1", "values": {"formation energy": -0.539}, "volume_above_measured_percent": -1.5}, {"method": "revPBE", "program": "our DFT code", "values": {"formation energy": -0.472}, "volume_above_measured_percent": 6.4, "vCPU_hours": 0.09, "longest_run": "Our DFT code, revPBE single point with band energies (3 atoms, 800 k-points, bands at 886 k-points): 14 s on 4 vCPUs (Intel Xeon)", "notes_on_the_results": {"notes": ["Its formation energy is from fcc Sr (space group Fm-3m, ferromagnetic in revPBE, unlike the real metal) and Ge (space group Fd-3m)."]}}, {"method": "RPBE", "program": "our DFT code", "notes": ["Its formation energy is from fcc Sr (space group Fm-3m, ferromagnetic in RPBE, unlike the real metal) and Ge (space group Fd-3m)."], "values": {"formation energy": -0.462}, "volume_above_measured_percent": 7.4, "vCPU_hours": 0.081, "longest_run": "Our DFT code, RPBE single point with band energies (3 atoms, 800 k-points, bands at 330 k-points): 10 s on 4 vCPUs (AMD EPYC)"}], "GGAs with dispersion forces": [{"method": "BEEF-vdW", "program": "VASP 6.6.1", "values": {"formation energy": -0.494}, "volume_above_measured_percent": 5.7}, {"method": "optB86b-vdW", "program": "VASP 6.6.1", "values": {"formation energy": -0.565}, "volume_above_measured_percent": 0.4}, {"method": "optB88-vdW", "program": "VASP 6.6.1", "values": {"formation energy": -0.577}, "volume_above_measured_percent": 2.2}, {"method": "PBE+D3", "program": "our DFT code", "values": {"formation energy": -0.554}, "volume_above_measured_percent": -0.8, "vCPU_hours": 0.08, "longest_run": "Our DFT code, PBE+D3 single point with band energies (3 atoms, 800 k-points, bands at 1,083 k-points): 15 s on 4 vCPUs (Intel Xeon)"}, {"method": "rev-vdW-DF2", "program": "VASP 6.6.1", "values": {"formation energy": -0.558}, "volume_above_measured_percent": 1.0}, {"method": "revPBE+D3", "program": "our DFT code", "values": {"formation energy": -0.563}, "volume_above_measured_percent": -1.7, "vCPU_hours": 0.083, "longest_run": "Our DFT code, revPBE+D3 single point with band energies (3 atoms, 800 k-points, bands at 330 k-points): 10 s on 4 vCPUs (AMD EPYC)"}, {"method": "rVV10", "program": "VASP 6.6.1", "values": {"formation energy": -0.523}, "volume_above_measured_percent": 5.3}, {"method": "vdW-DF-cx", "program": "VASP 6.6.1", "values": {"formation energy": -0.57}, "volume_above_measured_percent": -1.1}, {"method": "vdW-DF2", "program": "VASP 6.6.1", "values": {"formation energy": -0.528}, "volume_above_measured_percent": 12.8}, {"method": "vdW-DF3-opt2", "program": "VASP 6.6.1", "values": {"formation energy": -0.563}, "volume_above_measured_percent": 0.3}], "meta-GGAs": [{"method": "LAK", "program": "VASP 6.6.1", "values": {"formation energy": -0.451}, "volume_above_measured_percent": 5.5}, {"method": "MS2", "program": "VASP 6.6.1", "values": {"formation energy": -0.491}, "volume_above_measured_percent": -0.2}, {"method": "OFR2", "program": "VASP 6.6.1", "notes": ["In our tests this functional took one or more elements, which it isn't run on, to energies that seem too low by over 0.1 eV per atom. A compound could do the same."], "values": {"formation energy": -0.539}, "volume_above_measured_percent": -1.6}, {"method": "revTPSS", "program": "VASP 6.6.1", "notes": ["In our tests this functional took one or more elements, which it isn't run on, to energies that seem too low by over 0.1 eV per atom. A compound could do the same."], "values": {"formation energy": -0.571}, "volume_above_measured_percent": -0.3}, {"method": "r²SCAN", "program": "our DFT code", "values": {"formation energy": -0.572, "cohesive energy": 3.76}, "volume_above_measured_percent": 1.0, "vCPU_hours": 0.16, "longest_run": "Our DFT code, r²SCAN relaxation (3 atoms, 3,328 k-points, 6 steps): 14 s on 16 vCPUs (AMD EPYC)", "notes_on_the_results": {"notes": ["Its formation energy is from fcc Sr (space group Fm-3m, ferromagnetic in r²SCAN, unlike the real metal; the moments lower it by about 8 meV per atom) and Ge (space group Fd-3m)."]}}, {"method": "r²SCAN", "program": "VASP 6.6.1", "values": {"formation energy": -0.577, "cohesive energy": 3.75}, "volume_above_measured_percent": 1.0, "notes_on_the_results": {"notes": ["Its formation energy is from fcc Sr (space group Fm-3m, ferromagnetic in r²SCAN, unlike the real metal; the moments lower it by about 8 meV per atom) and Ge (space group Fd-3m)."]}}, {"method": "r²SCAN", "program": "ABINIT 10.8.3", "values": {"formation energy": -0.58}, "volume_above_measured_percent": 1.1, "notes_on_the_results": {"notes": ["Its formation energy is from fcc Sr (space group Fm-3m, ferromagnetic in r²SCAN, unlike the real metal; the moments lower it by about 8 meV per atom) and Ge (space group Fd-3m)."]}}, {"method": "r²SCAN+D3", "program": "our DFT code", "values": {"formation energy": -0.598}, "volume_above_measured_percent": -0.9, "vCPU_hours": 0.11, "longest_run": "Our DFT code, r²SCAN+D3 single point with band energies (3 atoms, 800 k-points, bands at 359 k-points): 12 s on 4 vCPUs (Intel Xeon)", "notes_on_the_results": {"notes": ["Its formation energy is from fcc Sr (space group Fm-3m, ferromagnetic in r²SCAN+D3, unlike the real metal; the moments lower it by about 8 meV per atom) and Ge (space group Fd-3m)."]}}, {"method": "r²SCAN+D4", "program": "our DFT code", "values": {"formation energy": -0.568}, "volume_above_measured_percent": 0.0, "vCPU_hours": 0.15, "longest_run": "Our DFT code, r²SCAN+D4 single point with band energies (3 atoms, 800 k-points, bands at 330 k-points): 13 s on 4 vCPUs (AMD EPYC)", "notes_on_the_results": {"notes": ["Its formation energy is from fcc Sr (space group Fm-3m, ferromagnetic in r²SCAN+D4, unlike the real metal; the moments lower it by about 8 meV per atom) and Ge (space group Fd-3m)."]}}, {"method": "r²SCAN+rVV10", "program": "our DFT code", "values": {"formation energy": -0.594, "cohesive energy": 3.95}, "volume_above_measured_percent": -0.4, "vCPU_hours": 0.14, "longest_run": "Our DFT code, r²SCAN+rVV10 relaxation (3 atoms, 486 k-points, 5 steps): 10 s on 4 vCPUs (Intel Xeon)", "notes_on_the_results": {"notes": ["Its formation energy is from fcc Sr (space group Fm-3m, ferromagnetic in r²SCAN+rVV10, unlike the real metal; the moments lower it by about 8 meV per atom) and Ge (space group Fd-3m)."]}}, {"method": "r²SCAN-L", "program": "VASP 6.6.1", "notes": ["In our tests this functional took one or more elements, which it isn't run on, to energies that seem too low by over 0.1 eV per atom. A compound could do the same."], "values": {"formation energy": -0.544}, "volume_above_measured_percent": 1.0}, {"method": "SCAN", "program": "VASP 6.6.1", "notes": ["Its formation energy is from fcc Sr (space group Fm-3m, ferromagnetic in SCAN, unlike the real metal) and Ge (space group Fd-3m)."], "values": {"formation energy": -0.552}, "volume_above_measured_percent": -0.3}], "hybrid functionals": [{"method": "B3LYP", "program": "our DFT code", "values": {"formation energy": -0.527}, "volume_above_measured_percent": 6.0, "vCPU_hours": 0.48, "longest_run": "Our DFT code, B3LYP relaxation (3 atoms, 288 k-points, 6 steps): 31 s on 16 vCPUs (AMD EPYC)"}, {"method": "HSE06", "program": "our DFT code", "notes": ["Its formation energy is from fcc Sr (space group Fm-3m, ferromagnetic in the lowest state that our search found in HSE06, unlike the real metal; the moments lower it by about 5 meV per atom) and Ge (space group Fd-3m)."], "values": {"formation energy": -0.511}, "volume_above_measured_percent": 1.3, "vCPU_hours": 0.75, "longest_run": "Our DFT code, HSE06 relaxation (3 atoms, 288 k-points, 5 steps): 2.1 min on 16 vCPUs (AMD EPYC)"}, {"method": "HSE06", "program": "VASP 6.6.1", "values": {"formation energy": -0.508}, "volume_above_measured_percent": 1.5}, {"method": "HSE06+D3", "program": "our DFT code", "values": {"formation energy": -0.6}, "volume_above_measured_percent": -4.2, "vCPU_hours": 0.33, "longest_run": "Our DFT code, HSE06+D3 relaxation (3 atoms, 288 k-points, 4 steps): 50 s on 16 vCPUs (AMD EPYC)", "notes_on_the_results": {"notes": ["Its formation energy is from fcc Sr (space group Fm-3m, ferromagnetic in the lowest state that our search found in HSE06+D3, unlike the real metal; the moments lower it by about 5 meV per atom) and Ge (space group Fd-3m)."]}}, {"method": "HSEsol", "program": "our DFT code", "values": {"formation energy": -0.541}, "volume_above_measured_percent": -2.0, "vCPU_hours": 0.38, "longest_run": "Our DFT code, HSEsol relaxation (3 atoms, 288 k-points, 4 steps): 62 s on 16 vCPUs (Intel Xeon)", "notes_on_the_results": {"notes": ["Its formation energy is from fcc Sr (space group Fm-3m, ferromagnetic in the lowest state that our search found in HSEsol, unlike the real metal) and Ge (space group Fd-3m)."]}}, {"method": "PBE0", "program": "our DFT code", "values": {"formation energy": -0.517}, "volume_above_measured_percent": 0.9, "vCPU_hours": 0.31, "longest_run": "Our DFT code, PBE0 relaxation (3 atoms, 288 k-points, 4 steps): 22 s on 16 vCPUs (AMD EPYC)"}, {"method": "r²SCAN0", "program": "our DFT code", "values": {"formation energy": -0.558}, "volume_above_measured_percent": 0.0, "vCPU_hours": 0.45, "longest_run": "Our DFT code, r²SCAN0 relaxation (3 atoms, 288 k-points, 6 steps): 40 s on 16 vCPUs (AMD EPYC)", "notes_on_the_results": {"notes": ["Its formation energy is from fcc Sr (space group Fm-3m, ferromagnetic in the lowest state that our search found in r²SCAN0, unlike the real metal) and Ge (space group Fd-3m)."]}}, {"method": "r²SCANh", "program": "our DFT code", "values": {"formation energy": -0.567}, "volume_above_measured_percent": 0.6, "vCPU_hours": 0.44, "longest_run": "Our DFT code, r²SCANh relaxation (3 atoms, 288 k-points, 4 steps): 41 s on 16 vCPUs (Intel Xeon)", "notes_on_the_results": {"notes": ["Its formation energy is from fcc Sr (space group Fm-3m, ferromagnetic in the lowest state that our search found in r²SCANh, unlike the real metal; the moments lower it by about 15 meV per atom) and Ge (space group Fd-3m)."]}}]}}